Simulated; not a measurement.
{"subject": "A step of wet etching: the Ti–O bond of Ti(OH)₃–OTi(OH)₃, attacked in water by H₃PO₄, with 6 further water molecules", "context": "The cluster is a free molecule that stands for one site of TiO₂, with no lattice to hold it. A metal starts with at most four neighbours here, fewer than it has in many solids, and so may react far more easily than its film. Its levels include its uptake of water, which is taken to be fast, so they aren't like for like with a nonmetal's. It can take up only the case's own few waters, which it shares with any second metal, so it may still have too few. The etchant is met in hot phosphoric acid. Clusters and etchants are crossed systematically, so this needn't be a workable etch, and one step's rate isn't a film's etch rate.", "cluster_smiles": "[OH][Ti]([OH])([OH])[O:2][Ti:1]([OH])([OH])[OH]", "etchant_smiles": "[OH:3]P(O)(O)=O", "numbered_atoms": "1 is the centre, 2 leaves it, and 3 or an atom like it attacks. Protons on N, O, S and halogens are free to move, so the names are of the starting forms.", "total_charge": 0, "method": {"search": "A learned potential (OrbMol-v2), with a correction for the solvent that we fitted to DFT, searched at random for the complexes, intermediates and saddles, with protons passing directly or by way of the other molecules. It kept only paths on which the named etchant breaks the named bond, though a water may bind the centre too, and which leave the cluster's other bonds whole. So an attack by another of the molecules, on another bond or on a capping group may be faster. It also left out structures with a further bridge to a metal, which can be much lower. Most of that search ran on a quicker network that we taught to copy the potential, which then refined the lowest. A second search tried more of the waters on each metal, and other ways of sharing them and their protons, at the minima and saddles of the likelier paths, and a third did so again at those that then seemed to decide the barrier. DFT converged those that seemed clearly lower, and ωB97M-V chose among them. B3LYP-D4 binds each of a metal's ligands about 10 kJ/mol more weakly than ωB97M-V. That, and its liking for H₃O⁺, were then allowed for in choosing those forms, the paths and the side wells. All structures are closed shells, so no path by way of radicals, or of the solid's own electrons and holes, was searched.", "structures_and_vibrations": "B3LYP-D4 in PySCF, in a C-PCM continuum of water with SMD's radii (but at least 2 Å for metals), then converged the lowest candidates, followed each saddle downhill to both its ends by relaxations in short steps, and gave the vibrations, by differences of its forces. Its basis is def2-SVP on H to F, and def2-TZVP on heavier atoms without the main groups' f functions, with diffuse functions on N, chalcogens and halogens. Every structure, vibration and energy here is from DFT or beyond. ", "energies": "Final energies are single points by PySCF, in the def2-TZVPD basis with density fitting, in SMD's continuum of water at 25 °C, with SMD18's radii for Br and I and at least 2 Å for each metal. Elements past Kr have def2's scalar-relativistic core potentials, and there is no other relativity, no spin–orbit coupling and no counterpoise correction. The second continuum is C-PCM, with 1.2 times the van der Waals radii (1.32 Å for H, and at least 2.4 Å for metals) and no surface tensions. The values in a vacuum are on the same structures. There most ions with two or more negative charges don't bind their last electrons, which only the basis holds in. CCSD(T) is a composite estimate of its basis limit in a vacuum, with ωB97M-V's solvation energy added: Hartree–Fock in quadruple zeta, MP2's correlation extrapolated from triple and quadruple zeta (both by PySCF), and Psi4's DLPNO-CCSD(T) less its local MP2 in triple zeta, with its normal cut-offs, but for a tight one on pairs and looser ones on triples. The bases are jun-cc-pV(n+d)Z for H, B to F and Al to Cl, cc-pwCVnZ for the d block, and aug-cc-pwCVnZ less its highest diffuse shell for the heavier p block, with core potentials from Cu on. The d block's outer cores and the heavier p block's d shells are correlated, and other cores are frozen. On 14 small reactions of ours, the local approximation was 0.014 eV (0.6% of their mean size) from canonical CCSD(T) on average, and at most 0.04 eV (3%), and bound every complex a little too weakly.", "charges_and_bond_orders": "Charges, Wiberg's bond orders (both in intrinsic atomic orbitals) and frontier levels are ωB97M-V's in SMD. Atoms are numbered by their lines in that point's own structure, and angles are in degrees.", "free_energies": "A free energy adds to each method's energy the zero-point and thermal terms of a rigid rotor and harmonic oscillator, with Grimme's free-rotor entropy for soft modes, at 1 mol/L. Each state is the lowest arrangement that was found for it, with no symmetry number or entropy of conformers, so values are for one bond. Changes of conformer and of hydrogen bonds, the moves of protons away from an intermediate's centre or within the reactants' and products' complexes, and a metal's uptake of water are all taken to be fast.", "barriers_and_rates": "The barrier is the largest rise in free energy along the path, from the separate reactants, their complex, or any intermediate that is reached before that rise's top. B3LYP-D4, with estimated thermal terms, judges which minima off the path are so reached. But where such a minimum seemed deep enough to raise the barrier, and its way in lay within about 30 kJ/mol of that top, ωB97M-V at 25 °C settles it for all methods. Every method's barrier is along the path that is lowest by ωB97M-V, which needn't be its own lowest. Rates are Eyring's, with no tunnelling or recrossing. The continuum is that of pure water at 25 °C at every temperature, which is a rough stand-in for a hot or concentrated bath, and its own entropy is counted in the energy. Bringing molecules together costs a gas's entropy here, so a barrier from the separate reactants probably grows too fast with temperature, by roughly 15 kJ/mol in 100 K, and these rates give no reliable activation energy."}, "known_errors": "These calculations missed their check against measurements, in every method. On 31 measured rates of molecules in water, ωB97M-V's barriers are 13 kJ/mol (17%) off on average, which is over a hundredfold in rate. It orders 49 of 53 clearly different pairs of molecules' rates rightly, but its differences are about as far off as the measured ones are large. Against 19 etch rates of Si, Ge and their compounds, each taken as one site's barrier, it's 27 kJ/mol (30%) off, and orders only 16 of 21 clear pairs rightly, so it doesn't predict selectivities. Its 22 activation energies are 30 kJ/mol (51%) too low on average. No molecule tested an oxidation, fluoride's attack on Si, or any bond of Si or Ge but Si–O, and nothing tested HfO₂, ZrO₂, a low-k film or any III–V compound but AlN. For metals, ωB97M-V's barriers are 15 kJ/mol (29%) too low on average for eight exchanges on dissolved Al and Ga. Against nine etch rates of metals' oxides they are 44 (54%) too low, and order only 8 of 14 clear pairs rightly. In our own tests, three new searches in place of the one, with an earlier and less thorough way of following them up, moved 102 barriers by 4 kJ/mol (6%) on average, 13 of them by over 10, and by at most 26. Converging and vibrating the structures again in a triple-zeta basis on every atom moved 21 smaller cases' barriers by 1.2 kJ/mol (1.4%) on average, and by at most 4. The forces leave out the grid's response. Adding it, on a finer grid, moved 34 structures' free energies by 0.3 kJ/mol on average (0.4% of a typical barrier), and by at most 3.", "separate_reactants": {"about": "The zero of every level is the cluster alone at 1 mol/L, and the etchant together with its waters at 1 mol/L, each in the continuum. Its metal has taken up no more water there, so the other levels include any that it then binds.", "cluster": {"centre": "Ti6", "centre's_charge": 1.53, "centre's_neighbours": [{"atoms": "Ti6–O5", "group": "O(Ti), which leaves", "length_ang": 1.803, "bond_order": 0.99, "charge": -0.75, "hydrogen_bonds_accepted": 0}, {"atoms": "Ti6–O7", "group": "OH", "length_ang": 1.813, "bond_order": 0.99, "charge": -0.79, "hydrogen_bonds_accepted": 0, "angle_from_the_leaving_atom": 113}, {"atoms": "Ti6–O8", "group": "OH", "length_ang": 1.843, "bond_order": 0.87, "charge": -0.8, "hydrogen_bonds_accepted": 1, "angle_from_the_leaving_atom": 102}, {"atoms": "Ti6–O9", "group": "OH", "length_ang": 1.822, "bond_order": 0.96, "charge": -0.8, "hydrogen_bonds_accepted": 0, "angle_from_the_leaving_atom": 112}], "highest_filled_eV": -11.124, "lowest_empty_eV": 0.459}, "etchant_with_its_waters": {"molecules": "H₃PO₄ + 6 H₂O", "highest_filled_eV": -11.023}}, "mechanism": "binding first: the metal takes a new group, beside its waters or in place of one, and the bond breaks afterwards", "lowest_path_found": [{"point": "the reactants' complex", "molecules": "Ti₂H₁₅O₁₁⁺ + H₂PO₄⁻ + 2 H₂O", "free_energy_at_25_C_kJ_per_mol": {"ωB97M-V": -41.5, "PBE0-D3(BJ)": -18.1, "r²SCAN-D4": -39.7, "LC-ωPBE-D3(BJ)": -33.5, "ωB97M-V in C-PCM": -43.6}, "energy_without_thermal_terms_by_ωB97M-V_kJ_per_mol": -141.6, "centre": "Ti6", "centre's_charge": 1.46, "centre's_neighbours": [{"atoms": "Ti6–O5", "group": "O(Ti), which leaves", "length_ang": 1.722, "bond_order": 1.4, "charge": -0.67, "hydrogen_bonds_accepted": 0}, {"atoms": "Ti6–O7", "group": "OH₂", "length_ang": 2.28, "bond_order": 0.21, "charge": -0.73, "hydrogen_bonds_accepted": 0, "angle_from_the_leaving_atom": 173}, {"atoms": "Ti6–O8", "group": "OH", "length_ang": 1.888, "bond_order": 0.79, "charge": -0.8, "hydrogen_bonds_accepted": 1, "angle_from_the_leaving_atom": 97}, {"atoms": "Ti6–O9", "group": "OH", "length_ang": 1.879, "bond_order": 0.83, "charge": -0.79, "hydrogen_bonds_accepted": 1, "angle_from_the_leaving_atom": 100}, {"atoms": "Ti6–O16", "group": "OH₂", "length_ang": 2.138, "bond_order": 0.34, "charge": -0.72, "hydrogen_bonds_accepted": 0, "angle_from_the_leaving_atom": 93}, {"atoms": "Ti6–O18", "group": "OH₂", "length_ang": 2.163, "bond_order": 0.31, "charge": -0.73, "hydrogen_bonds_accepted": 0, "angle_from_the_leaving_atom": 96}]}, {"point": "saddle 1", "what": "Between the two ends of its descents, Ti6–O14 forms.", "unstable_mode_per_cm": "60i", "that_mode_mostly_changes": ["Ti6–O14"], "free_energy_at_25_C_kJ_per_mol": {"ωB97M-V": -7.0, "PBE0-D3(BJ)": 9.9, "r²SCAN-D4": -8.5, "LC-ωPBE-D3(BJ)": 0.3, "ωB97M-V in C-PCM": -9.5}, "energy_without_thermal_terms_by_ωB97M-V_kJ_per_mol": -106.1, "centre": "Ti6", "centre's_charge": 1.5, "centre's_neighbours": [{"atoms": "Ti6–O5", "group": "O(Ti), which leaves", "length_ang": 1.872, "bond_order": 0.76, "charge": -0.7, "hydrogen_bonds_accepted": 0}, {"atoms": "Ti6–O7", "group": "OH", "length_ang": 1.811, "bond_order": 1.05, "charge": -0.75, "hydrogen_bonds_accepted": 0, "angle_from_the_leaving_atom": 108}, {"atoms": "Ti6–O8", "group": "OH₂", "length_ang": 2.168, "bond_order": 0.31, "charge": -0.73, "hydrogen_bonds_accepted": 0, "angle_from_the_leaving_atom": 82}, {"atoms": "Ti6–O9", "group": "OH", "length_ang": 1.842, "bond_order": 0.95, "charge": -0.79, "hydrogen_bonds_accepted": 0, "angle_from_the_leaving_atom": 144}, {"atoms": "Ti6–O14", "group": "O(P)", "length_ang": 2.975, "bond_order": 0.06, "charge": -1.04, "hydrogen_bonds_accepted": 1, "angle_from_the_leaving_atom": 78}, {"atoms": "Ti6–O18", "group": "OH", "length_ang": 1.924, "bond_order": 0.7, "charge": -0.81, "hydrogen_bonds_accepted": 1, "angle_from_the_leaving_atom": 91}]}, {"point": "intermediate 1", "what": "an intermediate with the bond whole, and a new group other than water on the metal", "molecules": "Ti₂H₁₅PO₁₄ + 3 H₂O", "free_energy_at_25_C_kJ_per_mol": {"ωB97M-V": -52.7, "PBE0-D3(BJ)": -30.6, "r²SCAN-D4": -49.1, "LC-ωPBE-D3(BJ)": -43.8, "ωB97M-V in C-PCM": -66.9}, "energy_without_thermal_terms_by_ωB97M-V_kJ_per_mol": -143.1, "centre": "Ti6", "centre's_charge": 1.46, "centre's_neighbours": [{"atoms": "Ti6–O5", "group": "O(Ti), which leaves", "length_ang": 1.759, "bond_order": 1.2, "charge": -0.68, "hydrogen_bonds_accepted": 0}, {"atoms": "Ti6–O7", "group": "OH", "length_ang": 1.887, "bond_order": 0.81, "charge": -0.8, "hydrogen_bonds_accepted": 1, "angle_from_the_leaving_atom": 92}, {"atoms": "Ti6–O8", "group": "OH₂", "length_ang": 2.242, "bond_order": 0.25, "charge": -0.73, "hydrogen_bonds_accepted": 0, "angle_from_the_leaving_atom": 90}, {"atoms": "Ti6–O9", "group": "OH", "length_ang": 1.895, "bond_order": 0.78, "charge": -0.8, "hydrogen_bonds_accepted": 1, "angle_from_the_leaving_atom": 100}, {"atoms": "Ti6–O13", "group": "O(P)", "length_ang": 1.957, "bond_order": 0.54, "charge": -0.95, "hydrogen_bonds_accepted": 0, "angle_from_the_leaving_atom": 98}, {"atoms": "Ti6–O20", "group": "OH₂", "length_ang": 2.221, "bond_order": 0.26, "charge": -0.74, "hydrogen_bonds_accepted": 0, "angle_from_the_leaving_atom": 175}]}, {"point": "saddle 2", "what": "Between the two ends of its descents, H30 moves from O16 to O5.", "unstable_mode_per_cm": "750i", "that_mode_mostly_changes": ["O16–H30", "O5–H30"], "free_energy_at_25_C_kJ_per_mol": {"ωB97M-V": -7.1, "PBE0-D3(BJ)": 2.8, "r²SCAN-D4": -11.0, "LC-ωPBE-D3(BJ)": -9.8, "ωB97M-V in C-PCM": 11.0}, "energy_without_thermal_terms_by_ωB97M-V_kJ_per_mol": -99.7, "centre": "Ti6", "centre's_charge": 1.53, "centre's_neighbours": [{"atoms": "Ti6–O5", "group": "OH(Ti), which leaves", "length_ang": 1.859, "bond_order": 0.84, "charge": -0.78, "hydrogen_bonds_accepted": 0}, {"atoms": "Ti6–O7", "group": "OH₂", "length_ang": 2.27, "bond_order": 0.26, "charge": -0.74, "hydrogen_bonds_accepted": 0, "angle_from_the_leaving_atom": 83}, {"atoms": "Ti6–O8", "group": "OH", "length_ang": 1.862, "bond_order": 0.86, "charge": -0.76, "hydrogen_bonds_accepted": 2, "angle_from_the_leaving_atom": 118}, {"atoms": "Ti6–O9", "group": "OH", "length_ang": 1.83, "bond_order": 0.95, "charge": -0.74, "hydrogen_bonds_accepted": 1, "angle_from_the_leaving_atom": 114}, {"atoms": "Ti6–O14", "group": "O(P)", "length_ang": 1.86, "bond_order": 0.84, "charge": -0.87, "hydrogen_bonds_accepted": 0, "angle_from_the_leaving_atom": 95}], "other_changing_bonds": [{"atoms": "O5–H30", "length_ang": 1.179, "bond_order": 0.44}, {"atoms": "O16–H30", "length_ang": 1.244, "bond_order": 0.39}], "other_imaginary_modes_counted_as_real_per_cm": ["32i"]}, {"point": "intermediate 2", "what": "an intermediate with the bond whole, and a new group other than water on the metal", "molecules": "Ti₂H₁₅PO₁₄ + 3 H₂O", "free_energy_at_25_C_kJ_per_mol": {"ωB97M-V": -36.6, "PBE0-D3(BJ)": -9.7, "r²SCAN-D4": -26.0, "LC-ωPBE-D3(BJ)": -31.7, "ωB97M-V in C-PCM": -26.9}, "energy_without_thermal_terms_by_ωB97M-V_kJ_per_mol": -147.6, "centre": "Ti6", "centre's_charge": 1.42, "centre's_neighbours": [{"atoms": "Ti6–O5", "group": "OH(Ti), which leaves", "length_ang": 1.968, "bond_order": 0.57, "charge": -0.76, "hydrogen_bonds_accepted": 0}, {"atoms": "Ti6–O7", "group": "O", "length_ang": 1.663, "bond_order": 1.81, "charge": -0.67, "hydrogen_bonds_accepted": 1, "angle_from_the_leaving_atom": 99}, {"atoms": "Ti6–O8", "group": "OH₂", "length_ang": 2.305, "bond_order": 0.2, "charge": -0.78, "hydrogen_bonds_accepted": 0, "angle_from_the_leaving_atom": 86}, {"atoms": "Ti6–O9", "group": "OH₂", "length_ang": 2.123, "bond_order": 0.34, "charge": -0.73, "hydrogen_bonds_accepted": 0, "angle_from_the_leaving_atom": 88}, {"atoms": "Ti6–O10", "group": "O(P)", "length_ang": 1.935, "bond_order": 0.63, "charge": -0.94, "hydrogen_bonds_accepted": 0, "angle_from_the_leaving_atom": 93}, {"atoms": "Ti6–O18", "group": "OH₂", "length_ang": 2.142, "bond_order": 0.32, "charge": -0.69, "hydrogen_bonds_accepted": 0, "angle_from_the_leaving_atom": 164}]}, {"point": "saddle 3", "what": "Between the two ends of its descents, Ti6–O5 breaks.", "unstable_mode_per_cm": "196i", "that_mode_mostly_changes": ["O5–Ti6"], "free_energy_at_25_C_kJ_per_mol": {"ωB97M-V": -13.1, "PBE0-D3(BJ)": 10.1, "r²SCAN-D4": -12.1, "LC-ωPBE-D3(BJ)": -6.6, "ωB97M-V in C-PCM": -2.2}, "energy_without_thermal_terms_by_ωB97M-V_kJ_per_mol": -108.5, "centre": "Ti6", "centre's_charge": 1.51, "centre's_neighbours": [{"atoms": "Ti6–O5", "group": "OH(Ti), which leaves", "length_ang": 2.505, "bond_order": 0.17, "charge": -0.78, "hydrogen_bonds_accepted": 0}, {"atoms": "Ti6–O7", "group": "OH", "length_ang": 1.836, "bond_order": 0.99, "charge": -0.77, "hydrogen_bonds_accepted": 0, "angle_from_the_leaving_atom": 78}, {"atoms": "Ti6–O8", "group": "OH", "length_ang": 1.843, "bond_order": 0.93, "charge": -0.74, "hydrogen_bonds_accepted": 1, "angle_from_the_leaving_atom": 170}, {"atoms": "Ti6–O9", "group": "OH", "length_ang": 1.871, "bond_order": 0.85, "charge": -0.76, "hydrogen_bonds_accepted": 1, "angle_from_the_leaving_atom": 91}, {"atoms": "Ti6–O13", "group": "O(P)", "length_ang": 1.983, "bond_order": 0.55, "charge": -0.95, "hydrogen_bonds_accepted": 1, "angle_from_the_leaving_atom": 78}, {"atoms": "Ti6–O18", "group": "OH₂", "length_ang": 2.168, "bond_order": 0.32, "charge": -0.72, "hydrogen_bonds_accepted": 0, "angle_from_the_leaving_atom": 83}]}, {"point": "the products' complex", "molecules": "TiH₈PO₉⁻ + TiH₉O₆⁺ + 2 H₂O", "free_energy_at_25_C_kJ_per_mol": {"ωB97M-V": -26.5, "PBE0-D3(BJ)": -2.9, "r²SCAN-D4": -25.9, "LC-ωPBE-D3(BJ)": -19.5, "ωB97M-V in C-PCM": -17.5}, "energy_without_thermal_terms_by_ωB97M-V_kJ_per_mol": -122.5, "centre": "Ti6", "centre's_charge": 1.48, "centre's_neighbours": [{"atoms": "Ti6–O5", "group": "OH(Ti), which leaves", "length_ang": 4.125, "bond_order": 0, "charge": -0.72, "hydrogen_bonds_accepted": 1}, {"atoms": "Ti6–O7", "group": "OH₂", "length_ang": 2.233, "bond_order": 0.26, "charge": -0.72, "hydrogen_bonds_accepted": 0}, {"atoms": "Ti6–O8", "group": "OH", "length_ang": 1.879, "bond_order": 0.83, "charge": -0.79, "hydrogen_bonds_accepted": 1}, {"atoms": "Ti6–O9", "group": "OH", "length_ang": 1.811, "bond_order": 1.06, "charge": -0.77, "hydrogen_bonds_accepted": 0}, {"atoms": "Ti6–O13", "group": "O(P)", "length_ang": 1.989, "bond_order": 0.52, "charge": -0.95, "hydrogen_bonds_accepted": 1}, {"atoms": "Ti6–O16", "group": "OH", "length_ang": 1.86, "bond_order": 0.93, "charge": -0.8, "hydrogen_bonds_accepted": 0}, {"atoms": "Ti6–O18", "group": "OH₂", "length_ang": 2.207, "bond_order": 0.28, "charge": -0.75, "hydrogen_bonds_accepted": 0}]}], "barrier": {"at_25_C_kJ_per_mol": {"ωB97M-V": 48.8, "PBE0-D3(BJ)": 46.2, "r²SCAN-D4": 44.3, "LC-ωPBE-D3(BJ)": 43.1, "ωB97M-V in C-PCM": 77.9}, "range_over_the_methods_kJ_per_mol": 34.8, "that_range_as_percent_of_ωB97M-V's_barrier": 71, "by_ωB97M-V_it_runs": "from intermediate 3, a side well that is reached more easily than that top, to saddle 2", "its_parts_by_ωB97M-V_kJ_per_mol": {"energy_in_a_vacuum": 112.5, "the_continuum": -52.5, "zero_point_energy": -9.6, "thermal_enthalpy": -0.1, "minus_T_times_entropy": -1.5}, "the_same_rise_by_the_structures'_B3LYP-D4_kJ_per_mol": 15.8}, "rates": [{"celsius": 25, "barrier_by_ωB97M-V_kJ_per_mol": 48.8, "log10_of_the_rate_per_second_with_1_mol_per_L_of_etchant": {"ωB97M-V": 4.2, "PBE0-D3(BJ)": 4.7, "r²SCAN-D4": 5.0, "LC-ωPBE-D3(BJ)": 5.2, "ωB97M-V in C-PCM": -0.9}}, {"celsius": 80, "barrier_by_ωB97M-V_kJ_per_mol": 49.0, "log10_of_the_rate_per_second_with_1_mol_per_L_of_etchant": {"ωB97M-V": 5.6, "PBE0-D3(BJ)": 6.0, "r²SCAN-D4": 6.3, "LC-ωPBE-D3(BJ)": 6.5, "ωB97M-V in C-PCM": 1.2}}, {"celsius": 160, "barrier_by_ωB97M-V_kJ_per_mol": 49.6, "log10_of_the_rate_per_second_with_1_mol_per_L_of_etchant": {"ωB97M-V": 7.0, "PBE0-D3(BJ)": 7.4, "r²SCAN-D4": 7.5, "LC-ωPBE-D3(BJ)": 7.8, "ωB97M-V in C-PCM": 3.2}}], "another_path": {"mechanism": "binding first: the metal takes a new group, beside its waters or in place of one, and the bond breaks afterwards", "points": ["the reactants' complex", "saddle 1", "intermediate 1", {"point": "saddle 4", "what": "Between the two ends of its descents, Ti6–O5 breaks.", "unstable_mode_per_cm": "187i", "that_mode_mostly_changes": ["O5–Ti6"], "free_energy_at_25_C_kJ_per_mol": {"ωB97M-V": -6.6, "PBE0-D3(BJ)": 14.9, "r²SCAN-D4": -3.7, "LC-ωPBE-D3(BJ)": -3.6, "ωB97M-V in C-PCM": 1.7}, "energy_without_thermal_terms_by_ωB97M-V_kJ_per_mol": -105.3, "centre": "Ti6", "centre's_charge": 1.5, "centre's_neighbours": [{"atoms": "Ti6–O5", "group": "O(Ti), which leaves", "length_ang": 2.522, "bond_order": 0.16, "charge": -0.65, "hydrogen_bonds_accepted": 1}, {"atoms": "Ti6–O7", "group": "OH", "length_ang": 1.827, "bond_order": 1.02, "charge": -0.75, "hydrogen_bonds_accepted": 0, "angle_from_the_leaving_atom": 78}, {"atoms": "Ti6–O8", "group": "OH", "length_ang": 1.808, "bond_order": 1.07, "charge": -0.73, "hydrogen_bonds_accepted": 0, "angle_from_the_leaving_atom": 174}, {"atoms": "Ti6–O9", "group": "OH", "length_ang": 1.901, "bond_order": 0.76, "charge": -0.79, "hydrogen_bonds_accepted": 1, "angle_from_the_leaving_atom": 86}, {"atoms": "Ti6–O13", "group": "O(P)", "length_ang": 2.009, "bond_order": 0.5, "charge": -0.96, "hydrogen_bonds_accepted": 1, "angle_from_the_leaving_atom": 80}, {"atoms": "Ti6–O18", "group": "OH₂", "length_ang": 2.174, "bond_order": 0.32, "charge": -0.75, "hydrogen_bonds_accepted": 0, "angle_from_the_leaving_atom": 84}]}, "the products' complex"], "barrier_at_25_C_kJ_per_mol": {"ωB97M-V": 49.3, "PBE0-D3(BJ)": 51.0, "r²SCAN-D4": 51.6, "LC-ωPBE-D3(BJ)": 46.0, "ωB97M-V in C-PCM": 68.6}}, "other_minima": [{"point": "intermediate 3", "what": "an intermediate with the bond whole, and a new group other than water on the metal", "molecules": "Ti₂H₁₃PO₁₃ + 4 H₂O", "free_energy_at_25_C_kJ_per_mol": {"ωB97M-V": -55.9, "PBE0-D3(BJ)": -36.2, "r²SCAN-D4": -55.3, "LC-ωPBE-D3(BJ)": -49.7, "ωB97M-V in C-PCM": -60.7}, "energy_without_thermal_terms_by_ωB97M-V_kJ_per_mol": -159.7, "centre": "Ti6", "centre's_charge": 1.44, "centre's_neighbours": [{"atoms": "Ti6–O5", "group": "O(Ti), which leaves", "length_ang": 1.722, "bond_order": 1.38, "charge": -0.66, "hydrogen_bonds_accepted": 0}, {"atoms": "Ti6–O7", "group": "OH", "length_ang": 1.865, "bond_order": 0.88, "charge": -0.76, "hydrogen_bonds_accepted": 1, "angle_from_the_leaving_atom": 98}, {"atoms": "Ti6–O8", "group": "OH₂", "length_ang": 2.077, "bond_order": 0.4, "charge": -0.7, "hydrogen_bonds_accepted": 0, "angle_from_the_leaving_atom": 90}, {"atoms": "Ti6–O9", "group": "OH₂", "length_ang": 2.237, "bond_order": 0.25, "charge": -0.75, "hydrogen_bonds_accepted": 0, "angle_from_the_leaving_atom": 169}, {"atoms": "Ti6–O10", "group": "O(P)", "length_ang": 2.022, "bond_order": 0.52, "charge": -0.96, "hydrogen_bonds_accepted": 1, "angle_from_the_leaving_atom": 97}, {"atoms": "Ti6–O14", "group": "O(P)", "length_ang": 2.099, "bond_order": 0.41, "charge": -0.98, "hydrogen_bonds_accepted": 1, "angle_from_the_leaving_atom": 100}]}], "ways_into_side_wells": [{"from": "intermediate 1", "to": "intermediate 3", "point": "saddle 5", "what": "Between the two ends of its descents, Ti6–O10 forms.", "unstable_mode_per_cm": "87i", "that_mode_mostly_changes": ["Ti6–O10"], "free_energy_at_25_C_kJ_per_mol": {"ωB97M-V": -31.2, "PBE0-D3(BJ)": -12.0, "r²SCAN-D4": -27.7, "LC-ωPBE-D3(BJ)": -23.8, "ωB97M-V in C-PCM": -22.9}, "energy_without_thermal_terms_by_ωB97M-V_kJ_per_mol": -131.4, "centre": "Ti6", "centre's_charge": 1.48, "centre's_neighbours": [{"atoms": "Ti6–O5", "group": "O(Ti), which leaves", "length_ang": 1.814, "bond_order": 0.95, "charge": -0.67, "hydrogen_bonds_accepted": 0}, {"atoms": "Ti6–O7", "group": "OH", "length_ang": 1.868, "bond_order": 0.84, "charge": -0.79, "hydrogen_bonds_accepted": 1, "angle_from_the_leaving_atom": 95}, {"atoms": "Ti6–O8", "group": "OH", "length_ang": 1.804, "bond_order": 1.06, "charge": -0.76, "hydrogen_bonds_accepted": 0, "angle_from_the_leaving_atom": 99}, {"atoms": "Ti6–O9", "group": "OH₂", "length_ang": 2.208, "bond_order": 0.27, "charge": -0.73, "hydrogen_bonds_accepted": 0, "angle_from_the_leaving_atom": 171}, {"atoms": "Ti6–O10", "group": "O(P)", "length_ang": 2.911, "bond_order": 0.06, "charge": -1.07, "hydrogen_bonds_accepted": 1, "angle_from_the_leaving_atom": 79}, {"atoms": "Ti6–O14", "group": "O(P)", "length_ang": 1.95, "bond_order": 0.6, "charge": -0.94, "hydrogen_bonds_accepted": 1, "angle_from_the_leaving_atom": 95}]}], "net_reaction": {"about": "That bond's reaction with the neutral reagent, between separate molecules in the continuum with no explicit water, each at 1 mol/L but for water, which is pure. Against eight measured equilibria, ωB97M-V's net reactions are 28 kJ/mol (109%) too favourable for the four in which HF replaces a borate's OH, and 6 (47%) off on average for the rest.", "smiles": "O=P(O)(O)O + [OH][Ti]([OH])([OH])[O][Ti]([OH])([OH])[OH] >> O=P(O)(O)[O][Ti]([OH])([OH])[OH] + [OH][Ti]([OH])([OH])[OH]", "free_energy_at_25_C_kJ_per_mol": {"ωB97M-V": -0.7, "PBE0-D3(BJ)": 0.1, "r²SCAN-D4": 2.4, "LC-ωPBE-D3(BJ)": -2.8, "CCSD(T)": 10.0, "ωB97M-V in C-PCM": 4.9}, "energy_without_thermal_terms_by_ωB97M-V_kJ_per_mol": 4.1}, "other_saddles_or_held_points": {"about": "These are the structures' own B3LYP-D4 energies, with no thermal terms, above the reactants' complex. None is on the paths above.", "list": [{"between": ["intermediate 2", "an intermediate with the bond whole, and a new group other than water on the metal"], "is_a_saddle": true, "energy_kJ_per_mol": 24.7, "changing_bonds_ang": ["Ti–O 2.79"]}, {"between": ["intermediate 3", "an intermediate with the bond whole, and a new group other than water on the metal"], "is_a_saddle": true, "energy_kJ_per_mol": 27.1, "changing_bonds_ang": ["O–H 1.22", "O–H 1.20"]}, {"between": ["intermediate 1", "an intermediate with the bond whole, and a new group other than water on the metal"], "is_a_saddle": true, "energy_kJ_per_mol": 35.4, "changing_bonds_ang": ["O–H 1.33", "Ti–O 2.24", "O–H 1.58", "O–H 1.12", "O–H 1.02"]}, {"between": ["the products' complex", "an intermediate with the bond whole, and a new group other than water on the metal"], "is_a_saddle": true, "energy_kJ_per_mol": 38.6, "changing_bonds_ang": ["O–Ti 3.05"]}]}, "starts_in_the_search": 9355, "doubts": ["Some of these results are doubtful; see the notes after them."], "series": ["M(OH)₃–OM(OH)₃, in which what changes is the element M", "Ti(OH)₃–OTi(OH)₃ with each etchant"], "structures_ang": {"the separate cluster": ["O -1.790 0.089 1.139", "Ti -1.067 1.429 0.166", "O -0.587 2.858 1.194", "O -2.197 2.038 -1.131", "O 0.405 0.627 -0.563", "Ti 1.207 -0.985 -0.468", "O 2.856 -0.917 0.282", "O 0.030 -1.947 0.574", "O 1.415 -1.752 -2.107", "H -1.312 -0.775 1.121", "H -0.229 2.789 2.094", "H -2.827 1.477 -1.610", "H 3.134 -0.312 0.989", "H 0.258 -2.747 1.076", "H 0.703 -1.872 -2.757"], "the reactants' complex": ["O 1.661 -1.006 1.950", "Ti -0.054 -1.680 1.566", "O 0.153 -3.396 2.229", "O -0.939 -0.880 2.943", "O -0.504 -0.251 0.296", "Ti -1.491 0.593 -0.834", "O -2.550 1.745 -2.492", "O -2.701 -0.818 -1.165", "O -2.490 1.672 0.335", "O 3.497 -0.687 0.190", "P 2.928 0.158 -1.020", "O 2.366 1.473 -0.532", "O 4.229 0.407 -1.920", "O 2.007 -0.692 -1.864", "O -1.109 1.853 2.636", "O -0.061 2.162 -1.092", "O 0.774 -2.553 -0.330", "O -0.421 -0.076 -2.591", "O -1.956 -2.512 0.738", "O 1.659 1.718 2.187", "H 1.659 -0.047 2.206", "H -0.079 -4.226 1.787", "H -1.051 0.104 2.931", "H -2.735 2.685 -2.337", "H -3.558 -0.666 -1.590", "H -3.097 2.362 0.029", "H 2.785 -0.889 0.901", "H -2.128 1.702 -3.366", "H 4.870 1.028 -1.534", "H -1.679 1.896 1.823", "H -1.516 2.445 3.285", "H 0.899 1.900 -0.909", "H -0.068 2.623 -1.944", "H 1.229 -1.902 -0.927", "H 1.410 -3.269 -0.182", "H 0.541 -0.274 -2.363", "H -0.786 -0.900 -2.950", "H -2.342 -1.975 -0.009", "H -1.907 -3.427 0.425", "H 1.859 1.726 1.225", "H 0.693 1.875 2.269"], "saddle 1": ["O -0.744 -0.409 -3.216", "Ti 0.287 -0.424 -1.670", "O -1.510 -1.164 -0.694", "O 1.944 -0.225 -2.503", "O 0.081 1.213 -1.017", "Ti -0.058 2.731 0.070", "O 0.111 4.193 -0.987", "O 2.070 2.386 0.300", "O 0.062 3.342 1.804", "O -1.649 1.100 3.808", "P -1.349 0.087 2.591", "O -2.476 0.391 1.497", "O -1.531 -1.334 3.034", "O -0.007 0.521 2.061", "O 1.024 -3.630 0.452", "O -1.513 -3.190 1.124", "O 3.439 1.907 -1.902", "O -1.970 2.542 0.166", "O 1.187 -0.912 0.210", "O 0.557 -2.597 -1.969", "H -1.701 -0.550 -3.149", "H -1.926 -0.522 -0.082", "H 2.340 -0.966 -2.988", "H 0.109 4.147 -1.957", "H 2.613 2.240 -0.533", "H -2.472 0.910 4.288", "H 0.174 2.657 2.486", "H -2.340 1.281 1.015", "H -2.396 2.359 -0.687", "H 0.107 -3.685 0.820", "H 2.537 3.047 0.833", "H -2.275 -3.784 1.198", "H -1.569 -2.552 1.891", "H -1.471 -1.998 -0.159", "H 3.285 2.592 -2.571", "H 1.533 -4.374 0.806", "H 2.928 1.114 -2.215", "H 1.247 -1.857 0.474", "H 0.752 -0.410 0.962", "H -0.186 -3.025 -2.423", "H 0.755 -3.149 -1.169"], "intermediate 1": ["O -2.879 2.887 1.202", "Ti -1.490 1.817 0.611", "O -0.769 1.444 2.321", "O -0.255 3.126 0.073", "O -0.554 0.488 -0.341", "Ti 0.133 -1.103 -0.636", "O -1.181 -1.954 0.418", "O 1.823 -0.151 -1.762", "O -0.552 -1.436 -2.371", "O 2.916 0.659 1.927", "P 2.089 -0.686 2.092", "O 0.883 -0.372 3.060", "O 1.551 -1.051 0.712", "O 2.942 -1.745 2.711", "O -2.635 1.856 -1.241", "O -2.861 0.054 1.035", "O 2.565 -4.005 1.148", "O 2.220 2.067 -0.205", "O -1.511 0.843 -3.417", "O 1.162 -3.046 -0.955", "H -3.793 2.951 0.888", "H -1.310 1.679 3.091", "H -0.345 4.030 0.413", "H -1.260 -2.919 0.434", "H 1.561 0.124 -2.655", "H -0.095 -2.024 -2.991", "H 2.645 1.228 1.142", "H 2.072 -4.651 1.676", "H -2.220 1.498 -2.081", "H 1.337 2.519 -0.106", "H -3.094 2.678 -1.469", "H -2.355 -0.783 0.844", "H -3.629 0.035 0.443", "H 0.232 0.350 2.742", "H 2.720 -3.241 1.757", "H 2.854 2.757 -0.451", "H 2.057 0.684 -1.282", "H -1.161 -0.035 -3.100", "H -2.156 0.630 -4.107", "H 0.692 -3.772 -1.390", "H 1.651 -3.432 -0.176"], "saddle 2": ["O -2.451 2.365 1.365", "Ti -2.042 1.346 0.144", "O -3.104 2.366 -1.432", "O -3.323 -0.073 0.222", "O -0.594 0.170 0.903", "Ti 0.042 -1.526 0.487", "O -2.008 -2.177 1.216", "O -0.621 -2.361 -1.040", "O 0.733 -2.433 1.919", "O 1.202 0.957 -1.954", "P 2.278 0.058 -1.373", "O 2.837 -0.909 -2.509", "O 3.451 0.752 -0.744", "O 1.608 -0.935 -0.324", "O -0.381 2.535 -0.610", "O 0.881 1.396 2.383", "O 2.730 2.681 0.982", "O -1.422 0.213 -2.107", "O 2.146 -0.667 3.532", "O 0.859 -2.457 -3.336", "H 1.673 -1.384 3.050", "H -3.102 1.850 -2.257", "H -4.129 0.080 0.739", "H -2.074 -2.136 2.183", "H -4.027 2.618 -1.263", "H -1.366 -2.979 -0.959", "H 0.327 -3.210 2.338", "H 2.126 -1.516 -2.884", "H -1.427 -0.743 -1.912", "H 0.122 0.782 1.613", "H 0.318 1.984 -1.083", "H 1.389 0.687 2.871", "H 1.556 1.908 1.844", "H 3.023 2.007 0.309", "H 2.398 3.431 0.466", "H 0.085 3.022 0.087", "H -0.458 0.415 -2.194", "H 1.932 -0.802 4.468", "H -2.613 -1.451 0.876", "H 1.132 -3.374 -3.493", "H 0.293 -2.488 -2.524"], "intermediate 2": ["O 0.945 1.565 2.330", "Ti -0.796 1.524 1.678", "O -2.640 1.588 0.505", "O -1.412 0.133 2.751", "O -0.364 0.121 0.250", "Ti -0.793 -0.459 -1.581", "O -2.117 0.505 -1.871", "O 0.846 -2.054 -1.294", "O -1.888 -2.068 -0.733", "O 0.658 0.563 -2.352", "P 2.102 0.970 -1.914", "O 2.898 1.233 -3.297", "O 2.066 2.250 -1.113", "O 2.814 -0.203 -1.276", "O -0.135 2.878 0.102", "O 2.535 -0.586 1.443", "O -1.506 2.957 2.558", "O -0.990 -1.594 -3.387", "O -1.457 -2.441 1.801", "O 1.196 -2.924 1.319", "H 2.038 0.178 1.812", "H -3.052 2.461 0.417", "H -1.866 0.327 3.585", "H -2.552 1.228 -0.421", "H 0.881 -2.522 -0.428", "H -1.752 -2.223 0.264", "H -2.846 -2.013 -0.873", "H 2.597 2.026 -3.771", "H -0.236 -2.164 -3.614", "H 0.359 -0.424 0.605", "H -0.500 -2.678 1.753", "H 2.677 -0.376 0.487", "H -0.056 3.804 0.374", "H 1.506 2.315 2.074", "H -2.352 3.414 2.439", "H 0.726 2.639 -0.375", "H -1.229 -1.113 -4.197", "H 1.736 -3.672 1.611", "H -1.468 -1.533 2.192", "H 1.739 -2.104 1.471", "H 1.687 -1.529 -1.319"], "saddle 3": ["O -4.033 -0.208 0.621", "Ti -2.369 0.558 0.677", "O -2.010 0.451 2.413", "O -0.680 1.938 0.378", "O -1.248 -0.766 0.003", "Ti 0.404 -0.687 -1.879", "O -0.889 -1.804 -2.550", "O 1.757 -0.860 -3.118", "O -0.347 0.904 -2.517", "O 3.820 0.491 0.061", "P 2.408 0.137 0.719", "O 2.170 1.153 1.801", "O 1.350 0.297 -0.440", "O 2.411 -1.323 1.161", "O -2.678 1.267 -1.369", "O -0.039 -2.089 2.064", "O 0.248 0.981 3.636", "O 1.232 -2.421 -0.874", "O 4.271 -1.090 -2.020", "O -3.264 2.581 1.037", "H -4.508 -0.464 -0.186", "H -1.155 0.654 2.910", "H 0.132 1.431 0.123", "H -1.629 -2.078 -1.984", "H 1.815 -0.246 -3.869", "H 0.141 1.732 -2.373", "H 4.050 -0.095 -0.722", "H 0.501 0.283 4.260", "H -0.788 -1.285 0.719", "H -1.836 1.167 -1.905", "H -3.374 0.803 -1.860", "H -0.300 -1.554 2.829", "H 0.893 -1.817 1.872", "H -0.446 2.455 1.164", "H 0.976 1.003 2.952", "H 1.741 -2.158 -0.045", "H 0.596 -3.107 -0.619", "H 3.398 -1.040 -2.479", "H 4.915 -0.741 -2.655", "H -3.883 2.608 1.785", "H -3.752 2.939 0.277"], "the products' complex": ["O -4.313 0.340 0.758", "Ti -2.546 0.676 0.457", "O -2.404 1.383 2.483", "O -0.538 1.545 0.415", "O -1.789 -0.919 0.808", "Ti 1.103 -0.833 -2.132", "O -0.664 -2.037 -1.486", "O 2.774 0.003 -2.330", "O -0.031 0.530 -2.505", "O 2.611 0.040 1.800", "P 1.645 -1.080 1.192", "O 0.470 -1.189 2.149", "O 1.161 -0.487 -0.174", "O 2.409 -2.366 0.961", "O -2.490 0.685 -1.403", "O 0.999 -1.679 -3.785", "O -0.193 0.832 3.743", "O 2.103 -2.717 -1.565", "O 4.219 0.807 -0.170", "O -3.047 2.839 0.258", "H -5.021 0.993 0.634", "H -3.140 1.099 3.047", "H -0.200 1.941 1.233", "H -1.126 -1.661 -0.697", "H 3.267 -0.131 -3.154", "H -1.551 1.202 3.000", "H 3.286 0.345 1.119", "H 0.143 0.088 3.169", "H -0.956 -1.057 1.361", "H -0.953 0.606 -2.143", "H -3.127 1.197 -1.926", "H -1.344 -2.144 -2.169", "H 1.461 -2.513 -3.958", "H 0.128 0.854 0.153", "H 0.470 1.535 3.670", "H 2.281 -2.715 -0.569", "H 1.574 -3.509 -1.743", "H 3.734 0.503 -0.983", "H 5.065 0.335 -0.187", "H -2.537 3.321 -0.414", "H -2.932 3.338 1.084"], "saddle 4": ["O -3.806 0.237 0.293", "Ti -1.995 0.608 0.102", "O -1.567 0.279 2.118", "O -0.167 1.706 0.070", "O -1.341 -0.792 -0.531", "Ti 0.426 -1.146 -2.295", "O -0.970 -2.121 -2.956", "O 1.753 -1.534 -3.459", "O -0.128 0.540 -2.976", "O 3.896 0.542 -0.518", "P 2.745 -0.456 0.025", "O 2.487 0.015 1.440", "O 1.502 -0.187 -0.895", "O 3.192 -1.890 -0.122", "O -2.216 1.492 -1.796", "O -2.611 2.873 0.905", "O 1.234 2.238 2.266", "O 0.961 -2.887 -1.108", "O 0.487 -1.214 2.686", "O -0.772 -3.025 0.957", "H -4.423 0.891 0.657", "H -0.758 -0.272 2.375", "H 0.511 1.101 -0.330", "H -1.777 -2.317 -2.453", "H 2.573 -1.020 -3.538", "H 0.544 1.240 -2.999", "H 4.185 0.338 -1.423", "H 1.802 1.469 1.993", "H -1.589 1.053 2.704", "H -2.255 2.462 -1.827", "H -1.421 1.198 -2.357", "H -1.890 3.345 1.352", "H -3.352 2.890 1.530", "H 0.243 2.010 0.928", "H 1.801 3.019 2.186", "H 1.854 -2.691 -0.702", "H 0.351 -3.048 -0.337", "H 0.694 -1.319 3.627", "H 1.286 -0.787 2.263", "H -0.277 -2.551 1.662", "H -1.211 -2.286 0.480"], "intermediate 3": ["O -2.116 2.574 0.374", "Ti -1.306 1.866 -1.094", "O -2.406 0.337 -1.278", "O -2.035 2.915 -2.433", "O 0.071 0.942 -0.062", "Ti 1.083 -0.395 0.331", "O 2.727 0.466 0.151", "O 0.641 -0.130 2.343", "O 2.283 -2.045 1.247", "O 1.038 -1.265 -1.494", "P -0.113 -2.299 -1.199", "O 0.228 -3.722 -1.494", "O -1.385 -1.900 -2.040", "O -0.337 -1.941 0.301", "O 2.469 3.155 0.368", "O 1.842 -4.580 0.516", "O -2.752 -1.025 1.143", "O -0.058 0.967 -2.760", "O -1.735 0.957 2.622", "O 0.299 3.361 -1.164", "H -2.002 2.122 1.244", "H -1.777 -0.982 -1.804", "H -1.546 3.387 -3.123", "H 3.591 0.031 0.203", "H -0.245 0.300 2.552", "H 2.149 -3.005 1.001", "H 3.236 -1.925 1.373", "H 0.391 0.140 -2.470", "H 1.082 3.315 -0.544", "H 2.639 2.179 0.328", "H -2.753 -0.029 -0.434", "H 2.639 -4.999 0.157", "H 1.273 -4.381 -0.272", "H -3.383 -1.722 1.375", "H -1.912 -1.481 0.882", "H -0.553 0.738 -3.561", "H 2.291 3.342 1.303", "H -2.253 0.209 2.221", "H -2.113 1.118 3.500", "H 0.045 4.293 -1.247", "H 0.761 -0.886 2.939"], "saddle 5": ["O -1.226 3.137 0.508", "Ti -0.331 2.202 -0.765", "O -2.076 1.029 -1.128", "O 1.091 3.362 -1.093", "O 0.410 0.948 0.294", "Ti 0.893 -0.589 1.128", "O 2.722 -0.341 0.844", "O 0.466 -0.150 2.825", "O 1.500 -2.589 1.842", "O 0.826 -1.484 -1.641", "P -0.515 -2.002 -1.149", "O -0.575 -3.594 -1.239", "O -1.732 -1.482 -1.865", "O -0.571 -1.649 0.395", "O -1.310 3.251 -2.436", "O 3.484 2.198 -0.017", "O -2.812 -0.189 1.215", "O 1.523 -4.651 0.071", "O -1.602 1.647 2.790", "O 0.412 1.001 -2.456", "H -1.411 2.713 1.384", "H -1.926 0.125 -1.541", "H 1.430 3.476 -1.994", "H 3.358 -1.071 0.874", "H -0.228 0.547 2.954", "H 1.527 -3.343 1.200", "H 2.332 -2.628 2.339", "H 0.191 -4.043 -0.791", "H 1.395 -5.528 0.468", "H -2.273 3.135 -2.496", "H -2.509 0.795 -0.273", "H 3.235 1.293 0.274", "H 2.649 2.590 -0.349", "H -3.632 -0.690 1.342", "H -2.114 -0.848 0.994", "H 2.332 -4.724 -0.463", "H -1.140 4.203 -2.521", "H -2.187 0.979 2.352", "H -2.077 1.951 3.578", "H 0.610 0.049 -2.202", "H -0.137 0.966 -3.254"]}, "notes_on_the_results": {"doubts": ["The structures' own method gives a barrier 33 kJ/mol lower, so ωB97M-V's own saddle may lie elsewhere."]}, "run_times": ["search by a learned potential (OrbMol-v2) plus a model of solvation (41 atoms): 1,338 s on 32 vCPUs (AMD EPYC).", "convergence of saddles, with the descents to their ends, by B3LYP-D4 in C-PCM water, in PySCF, 20 runs (41 atoms): 1,080 to 6,870 s each on 32 vCPUs (AMD EPYC, Intel Xeon).", "relaxation of the lowest candidates by B3LYP-D4 in C-PCM water, in PySCF, 12 runs (41 atoms): 178 to 2,878 s each on 32 vCPUs (AMD EPYC, Intel Xeon).", "search by a learned potential (OrbMol-v2) plus a model of solvation, 7 runs (14 to 41 atoms): 144 to 3,267 s each on 16 vCPUs (AMD EPYC, Intel Xeon).", "vibrations by B3LYP-D4 in C-PCM water, in PySCF, 22 runs (41 atoms): 2,118 to 4,086 s each on 32 vCPUs (AMD EPYC, Intel Xeon).", "def2-TZVPD single points in PySCF, in four functionals in SMD water, and in ωB97M-V also in C-PCM and a vacuum, 24 runs (41 atoms): 1,440 to 2,594 s each on 16 vCPUs (AMD EPYC, Intel Xeon).", "relaxation of the lowest candidates by B3LYP-D4 in C-PCM water, in PySCF, 4 runs (14 to 26 atoms): 258 to 778 s each on 8 vCPUs (AMD EPYC, Intel Xeon).", "vibrations by B3LYP-D4 in C-PCM water, in PySCF, 4 runs (14 to 26 atoms): 218 to 778 s each on 16 vCPUs (AMD EPYC, Intel Xeon).", "def2-TZVPD single points in PySCF, in four functionals in SMD water, and in ωB97M-V also in C-PCM and a vacuum, 6 runs (8 to 26 atoms): 177 to 909 s each on 4 vCPUs (AMD EPYC).", "search by a learned potential (OrbMol-v2) plus a model of solvation, 2 runs (8 to 9 atoms): 161 to 205 s each on 4 vCPUs (AMD EPYC, Intel Xeon).", "relaxation of the lowest candidates by B3LYP-D4 in C-PCM water, in PySCF, 2 runs (8 to 9 atoms): 66 to 163 s each on 4 vCPUs (AMD EPYC).", "vibrations by B3LYP-D4 in C-PCM water, in PySCF, 2 runs (8 to 9 atoms): 79 to 149 s each on 4 vCPUs (AMD EPYC)."]}